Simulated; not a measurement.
{"formula": "Rb3Pm3ZrS8", "space_group": "R-3m", "property": "refractive index and optical absorption", "method": {"name": "r²SCAN+rVV10 by independent particles, moved to HSE06's gap, without excitons, local fields, phonons or spin–orbit coupling", "program": "our DFT code", "known_error": "We have no test with 4f electrons held in the core, and in our tests on 54 other crystals with direct gaps over 1.2 eV, it missed the refractive index measured below the gap by 3% on average."}, "notes": ["The 4f electrons of Pm are held in the core, so every transition from or to them is missing, and the real crystal can absorb light below these onsets.", "The onsets share the error of HSE06's gap. In our tests on six semiconductors with 4f electrons in the core, HSE06's gap was narrower than the measured one, mostly an edge of absorption, by 0.35 eV on average and by up to 0.6.", "The remaining notes are on the crystal's structure and ground state.", "Pm is calculated as trivalent, with its 4f electrons held in the core, so their moment and levels are left out. Its PAW file is pslibrary's, regenerated with an added f projector that was set by agreement with VASP.", "The gap in r²SCAN+rVV10 is usually too narrow, but the 4f levels that are left out, above all Pr's and Tb's, can really lie inside a wide gap, and make the real one narrower still."], "structure": {"cell": {"a": 8.103, "c": 23.223}, "sites": [["Rb", "9d", 0.5, 0, 0.5], ["Pm", "9e", 0.5, 0, 0], ["Zr", "3a", 0, 0, 0], ["S", "6c", 0, 0, 0.2671], ["S", "18h", 0.1547, 0.8453, 0.0625]], "relaxed_in": "r²SCAN+rVV10", "starting_structure": "a calculated one from the Alexandria database"}, "values": {"refractive_index_at_long_wavelengths": 2.21, "electronic_permittivity": 4.88, "refractive_index_at_589_nm": 2.35, "refractive_index_at_589_nm_by_polarisation": {"across c": 2.42, "along c": 2.21}, "birefringence_at_long_wavelengths": 0.157, "birefringence_at_589_nm": 0.21, "abbe_number": null, "onset_of_direct_absorption_at_1_per_μm_eV": 3.12, "onset_above_band_gap_eV": 0.4, "onset_of_direct_absorption_at_10_per_μm_eV": 3.47, "direct_absorption_at_589_nm_per_μm": 0, "efficiency_of_an_ideal_solar_cell_0.5_μm_thick_by_direct_absorption_percent": 3.5}, "ground_state": {"method": "r²SCAN+rVV10", "program": "our DFT code", "energy_above_hull_meV_per_atom": 18, "magnetic_order_without_4f_moments": "none"}, "notes_on_the_results": {"notes": ["Every transition is moved up by 0.58 eV, which makes the least direct gap 2.72 eV, as in HSE06. That is also its band gap.", "The transition across r²SCAN+rVV10's least direct gap, at Γ, is weak: its Kane energy 2|p|²/m is 0.02 eV, as a mean over polarisations (0.02 across c and 0.00 along c). That is summed over the 2 transitions within about 0.03 eV of the lowest. The first transition at that point whose mean Kane energy is 1 eV or more lies 0.56 eV higher.", "Direct absorption that is under 1 per μm, but can still matter in a thick piece, begins at the least direct gap of 2.72 eV.", "Some polarisation reaches 1 per μm at 3.08 eV, and at 3.32 eV all of them do, a spread of 0.23 eV. By axis, it is first reached at 3.08 eV across c and 3.32 eV along c.", "Up to 10 eV, the mean ε₂, smoothed by 0.1 eV, has peaks of 6.3 at 4.0 eV, 3.8 at 5.1 eV and 7.5 at 7.0 eV.", "The mean index rises by 0.1313 from 656 to 486 nm, for an Abbe number of 10.3, which doesn't count, since the crystal absorbs at or near those wavelengths.", "Sunlight (AM1.5G) offers 3.8 mA/cm² above the band gap of 2.72 eV, of which a film 500 nm thick on a mirror, with no reflection at its front, absorbs 1.6. With only the radiative loss of a perfect absorber with that gap, a film's efficiency would be 3.5%."]}, "run_times": {"this_property": ["Our DFT code, HSE06 single point with band energies (15 atoms, 25 k-points, bands at 3 k-points): 97 s on 16 vCPUs (Intel Xeon).", "Our DFT code, r²SCAN+rVV10 single point with independent-particle optics (15 atoms, 50 k-points, 158 bands, k·p interpolation between the k-points): 90 s on 4 vCPUs (Intel Xeon).", "Our DFT code, r²SCAN+rVV10 single point with independent-particle optics (15 atoms, 50 k-points, 1 k-point for the optics, 49 empty bands): 48 s on 4 vCPUs (Intel Xeon).", "Together these used 35 vCPU-minutes."]}}